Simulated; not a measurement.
{"formula": "Cs2SrCeSe4", "space_group": "P2/m", "property": "effective masses", "method": {"name": "r²SCAN+rVV10 without spin–orbit coupling or phonons, as the bare bands' conductivity masses, averaged over each edge's carriers at 300 K", "program": "The DFT code and BoltzTraP2 26.3.1"}, "notes": ["A carrier's mass is the harmonic mean over directions.", "The distance to the next band is the least at one k-point, among the states within 0.1 eV of the edge.", "A density-of-states mass gives the effective density of states at 300 K, and can lie under the conductivity mass where a band isn't parabolic.", "Values are capped at 50 mₑ. A heavier mass is only rough, and the interpolation's noise can make it far too light.", "Coordinates of k are in the reciprocal axes of the conventional cell.", "The remaining notes are on the crystal's structure and ground state.", "r²SCAN leaves the 4f electron of trivalent Ce at the Fermi level, which can make an insulator a metal. A partly filled 4f shell has several states in r²SCAN, and a calculation can end in one that is up to 0.1 eV per atom above the lowest."], "caution": "Some of these results are doubtful; see the notes after them.", "values": {"electron_mass_mₑ": 29, "electron_masses_by_direction_mₑ": {"along b": 9.9, "at 2° from [101]": "over 50", "at 6° from [10−1]": "over 50"}, "electron_density_of_states_mass_mₑ": 25, "effective_density_of_conduction_states_at_300_K_per_cm3": 3.1e+21, "conduction_bottom_at": "zone-boundary point k = (0.5, 0.5, 0)", "distance_to_the_next_conduction_band_eV": 0.0, "hole_mass_mₑ": 0.99, "hole_masses_by_direction_mₑ": {"at 18° from the normal to the bc plane": 0.8, "along b": 1.0, "at 18° from c": 1.2}, "hole_density_of_states_mass_mₑ": 0.93, "effective_density_of_valence_states_at_300_K_per_cm3": 2.3e+19, "valence_top_at": "zone-boundary point k = (0.5, 0, −0.5)", "distance_to_the_next_valence_band_eV": 0.12}, "structure": {"cell": {"a": 7.624, "b": 4.413, "c": 8.661, "beta": 106.98}, "sites": [["Cs", "1a", 0, 0, 0], ["Cs", "1e", 0.5, 0.5, 0], ["Sr", "1f", 0, 0.5, 0.5], ["Ce", "1g", 0.5, 0, 0.5], ["Se", "2m", 0.2562, 0, 0.6918], ["Se", "2n", 0.2894, 0.5, 0.3121]], "relaxed_in": "r²SCAN+rVV10", "starting_structure": "a calculated one from the Alexandria database"}, "ground_state": {"method": "r²SCAN+rVV10", "program": "dft", "energy_above_hull_meV_per_atom": 21, "magnetic_order": "none"}, "notes_on_the_results": {"notes": ["Electrons, whose edge lies at the zone-boundary point k = (0.5, 0.5, 0): 9.92 mₑ along b, 330 at 2° from [101] and 2400 at 6° from [10−1], with a harmonic mean of 28.8. Their density-of-states mass, with all bands and valleys, is 25.0 mₑ. At the edge's own wavevector, the next band lies 0.05 eV higher. Among the states within 0.1 eV of the edge, that vertical distance falls to zero.", "The gap of these bands, 0.86 eV, is well under HSE06's with spin–orbit coupling, 1.53, so their edges may be other states than the real ones, or have other shapes.", "The conduction band may be cerium's 4f, which r²SCAN misplaces.", "The interpolation failed our checks on a uniform k-mesh of 200 points, so these masses are from one of 540, with any finer points near the band edges.", "The remaining notes are on the crystal's structure and ground state.", "At its size, the gap in r²SCAN+rVV10 is typically 20 to 40% too narrow, by our tests, and can be under half the real one.", "Its Ce comes out tetravalent, with no moment, which is doubtful in a compound without N, O, F or Cl: in our tests Ce was trivalent in all 30 such compounds that had a gap and a measured structure, though most of their formulas ask for that. So the real crystal, if it exists, may have moments on Ce, and then a narrower gap or none, whatever the method's usual error."], "on_the_method": {"known_error": "We have no test on bands as narrow as its electrons', whose masses depend strongly on the functional, and whose real carriers often hop as small polarons."}}, "run_times": {"this_property": ["r²SCAN+rVV10 single point with band energies, 10 runs (8 atoms, 80 k-points): from 13 s (bands at 63 k-points) to 34 s (bands at 791 k-points) on 16 vCPUs (Intel Xeon), summing to 3.7 min.", "r²SCAN+rVV10 single point with band energies, 2 runs (8 atoms, 80 k-points): 10 s (bands at 1 k-point) and 13 s (bands at 27 k-points) on 4 vCPUs (AMD EPYC).", "BoltzTraP2, band interpolation and Boltzmann transport (8 atoms, 10 bands, 580 irreducible k-points): 8 s on 4 vCPUs (AMD EPYC).", "BoltzTraP2, band interpolation and Boltzmann transport (8 atoms, 10 bands, 1,691 irreducible k-points): 2.5 min on 32 vCPUs (Intel Xeon).", "Together these used 2.4 vCPU-hours."]}}